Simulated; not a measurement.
{"formula": "Ag3VSe3S", "space_group": "R3m", "property": "point defect", "of": {"defect": "S vacancy"}, "method": {"name": "DD-RSH-CAM supercell at one k-point, with the atoms held where r²SCAN+rVV10 left them after a search in PBEsol, and corrected for its size", "program": "VASP 6.6.1, with our DFT code for the band gap and the permittivities, and pydefect 0.10.1 for the correction", "known_error": "Seven anion vacancies' levels were 0.2 eV from measured ones on average."}, "notes": ["Charges from +2 to 0 were calculated, in a supercell of 48 atoms whose images lie 10.3 Å apart. There, at one mean-value k-point, away from Γ, VASP relaxed five defect structures with PBEsol, and then, with r²SCAN+rVV10, the best at each charge that the defect held. A relaxation stops, often at its first step in the second functional, once it is predicted to gain under 4 meV more in the first or 8 meV in the second, and that gain is counted. One that runs out of steps may have up to 50 meV left. The size correction (after Kumagai and Oba) uses a static permittivity of 6.5 to 6.9 by axis.", "VASP then ran DD-RSH-CAM on one of the defect's structures and on the perfect cell, with the atoms held. Those are the states that were stable in r²SCAN or might become so, and the hybrid hasn't tested any other charge. The valence-band top is the perfect cell's highest level, moved by r²SCAN's step from its k-point to the true top, and the gap of 2.3 eV is DD-RSH-CAM's by our DFT code. DD-RSH-CAM's share of exact exchange falls from 100% at short range to 16% at long range, which is the inverse of the crystal's electronic permittivity, and is half way between at 0.4 Å. Where a band edge is made of d levels whose shell isn't full, DD-RSH-CAM's gap can be far too wide: by 1 to 3 eV in the monoxides from MnO to NiO (Liu et al., 2020, J. Phys.: Condens. Matter 32, 015502). In our tests it is 0.7 eV too wide in TiO₂, whose shell is empty, and in LiCoO₂, whose cobalt has no moment, it is 6.5 eV where HSE06 gives 4.2.", "The remaining notes are on the crystal's structure and ground state.", "r²SCAN+rVV10 puts Cu's and Ag's filled d levels too high, so such a compound's gap is typically 0.6 to 1.1 eV too narrow, and can close."], "caution": "Some of these results are doubtful; see the notes after them.", "structure": {"cell": {"a": 8.378, "c": 10.852}, "sites": [["Ag", "9b", 0.1674, 0.8326, 0], ["V", "3a", 0, 0, 0.1655], ["Se", "9b", 0.1562, 0.8438, 0.2374], ["S", "3a", 0, 0, 0.9614]], "relaxed_in": "r²SCAN+rVV10", "starting_structure": "a calculated one from the Open Quantum Materials Database"}, "values": {"host_band_gap_eV": 2.26, "stable_charges": [0], "further_charges_may_be_stable": true, "transition_levels": []}, "ground_state": {"method": "r²SCAN+rVV10", "program": "our DFT code", "energy_above_hull_meV_per_atom": 92, "magnetic_order": "none"}, "notes_on_the_results": {"notes": ["The defect is neutral at every Fermi level, with no level found in the gap. No positive state was found to be stable in the gap. No negative state was found to be stable in the gap.", "Counting from the valence-band top, the study from r²SCAN+rVV10's energies, in HSE06's gap of 1.5 eV, has no level in the gap.", "At a charge of 0, its nearest V (at first 2.21 Å away) moves about 0.2 Å outwards, and its 3 nearest Ag (at first 2.46 Å away) move about 0.8 Å inwards.", "At a charge of 0, DD-RSH-CAM leaves a force of 0.9 eV/Å, net of any in the perfect cell, on an atom, so that state might gain up to some tenths of an eV by relaxing.", "No run was made at a negative charge, since the search stops where PBEsol shows no level of the defect's own for more electrons, so such a state isn't ruled out."]}, "run_times": {"this_property": ["Our DFT code, r²SCAN DFPT permittivity and Born charges with their ground state (8 atoms, 108 k-points, further k-points of its own for the field's response): 18 s on 16 vCPUs (AMD EPYC).", "Our DFT code, RPA@r²SCAN dielectric matrix at one q-point with its ground state (8 atoms, 4 k-points, 917 empty bands, 150 eV screening cutoff): 10 s on 16 vCPUs (AMD EPYC).", "Our DFT code, DD-RSH-CAM single point (8 atoms, 80 k-points): 47 s on 16 vCPUs (AMD EPYC).", "Our DFT code, DD-RSH-CAM's screened stand-in single point with band energies (8 atoms, 80 k-points, bands at 3 k-points): 77 s on 16 vCPUs (AMD EPYC).", "Our DFT code, r²SCAN single point, 2 runs (8 atoms): 10 s (54 k-points) and 15 s (196 k-points) on 4 vCPUs (AMD EPYC).", "Our DFT code, r²SCAN single point with band energies, 3 runs (8 atoms, 108 k-points): from 9 s (bands at 8 k-points) to 44 s (bands at 26 k-points) on 4 vCPUs, summing to 85 s.", "Our DFT code, HSE06 single point with band energies (8 atoms, 80 k-points, bands at 3 k-points): 2.4 min on 16 vCPUs (Intel Xeon).", "Our DFT code, r²SCAN single point with band energies (8 atoms, 108 k-points, bands at 4 k-points): 11 s on 4 vCPUs (Intel Xeon).", "Our DFT code, r²SCAN DFPT Γ-point phonons, permittivity and Born charges with their ground state (8 atoms, 108 k-points, further k-points of its own for the field's response): 53 s on 16 vCPUs (Intel Xeon).", "pydefect, finite-size charge corrections, 3 runs: 2 to 3 s each on 4 vCPUs (AMD EPYC), summing to 7 s.", "Its runs, timed or not, include those on the perfect crystal, and the semilocal search for the defect's structures."]}}